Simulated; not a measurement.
{"formula": "Ca3V2O8", "space_group": "R-3m", "property": "Seebeck coefficient against doping and temperature", "of": {"carriers": "holes"}, "method": {"name": "Boltzmann equation at a constant relaxation time, on r²SCAN's bands with spin–orbit coupling", "program": "The DFT code and BoltzTraP2 26.3.1", "known_error": "In our only tests with gaps over 1 eV in r²SCAN, on three oxides and TiCoSb, whose gaps reach 2.2 eV, it fell short of all 14 measured coefficients, typically by a third."}, "notes": ["BoltzTraP2 interpolated the bands from 113 k-points that symmetry leaves distinct, and misses further points near the edges by about 1 meV.", "Each mass is that of one parabolic band with as many holes and the same conductivity or Seebeck coefficient.", "The values without an axis are for grains of all orientations side by side.", "While one sign of carrier conducts, the coefficient depends on how the relaxation time changes with energy, and not on its length. The second set of values has scattering in proportion to the density of states, which in doped crystals missed measurements by more, nearly always falling short, and sometimes had the wrong sign.", "Doping only moves the Fermi level in the static crystal's bands, which is crude at 10²¹ per cm³. Phonon drag and polarons are left out, and whether the crystal can be so doped or so heated isn't calculated.", "The remaining notes are on the crystal's structure and ground state.", "In our tests on thirteen oxides of pentavalent V, the gap in r²SCAN was from 13% narrower than the measured one to 30% wider, and more often wider."], "caution": "Some of these results are doubtful; see the notes after them.", "values": {"net_doping_per_cm3": [1e+18, 1e+19, 1e+20, 1e+21], "seebeck_coefficient_microvolt_per_K": {"300 K": [670, 473, 280, 134], "600 K": [789, 590, 394, 209], "900 K": [839, 641, 443, 249]}, "seebeck_coefficient_with_scattering_by_density_of_states_microvolt_per_K": {"300 K": [600, 402, 209, 51], "600 K": [705, 506, 310, 134], "900 K": [769, 570, 373, 185]}, "seebeck_coefficient_by_axis_microvolt_per_K": {"a": {"300 K": [662, 464, 270, 119], "600 K": [772, 574, 377, 194], "900 K": [825, 627, 429, 236]}, "c": {"300 K": [871, 674, 481, 252], "600 K": [889, 691, 491, 280], "900 K": [894, 696, 497, 294]}}, "conductivity_over_relaxation_time_1e18_per_ohm_m_s": {"300 K": [0.011, 0.11, 1.1, 9.4], "600 K": [0.0089, 0.089, 0.88, 8.2], "900 K": [0.0073, 0.073, 0.72, 6.9]}, "conductivity_over_relaxation_time_by_axis_1e18_per_ohm_m_s": {"a": {"300 K": [0.016, 0.16, 1.6, 12], "600 K": [0.011, 0.11, 1.1, 10], "900 K": [0.0087, 0.087, 0.86, 8.0]}, "c": {"300 K": [0.0014, 0.014, 0.15, 3.2], "600 K": [0.0038, 0.038, 0.39, 4.5], "900 K": [0.0044, 0.044, 0.45, 4.6]}}, "fermi_level_below_the_valence_band_top_eV": {"300 K": [-0.14, -0.08, -0.01, 0.07], "600 K": [-0.34, -0.22, -0.1, 0.03], "900 K": [-0.57, -0.39, -0.22, -0.03]}, "conductivity_mass_in_electron_masses": {"300 K": [2.5, 2.5, 2.6, 3.0], "600 K": [3.2, 3.2, 3.2, 3.4], "900 K": [3.9, 3.9, 3.9, 4.1]}, "seebeck_mass_in_electron_masses": {"300 K": [3.9, 3.9, 4.0, 5.2], "600 K": [4.9, 4.9, 5.0, 5.2], "900 K": [4.8, 4.8, 4.9, 4.8]}, "highest_power_factor_over_relaxation_time_1e10_W_per_m_K2_s": {"300 K": 17, "600 K": 36, "900 K": 43}, "doping_at_that_power_factor_per_cm3": {"300 K": 1e+21, "600 K": 1e+21, "900 K": 1e+21}, "seebeck_coefficient_at_that_power_factor_microvolt_per_K": {"300 K": 134, "600 K": 209, "900 K": 249}, "gap_of_these_bands_eV": 3.87}, "structure": {"cell": {"a": 5.523, "c": 18.821}, "sites": [["Ca", "3a", 0, 0, 0], ["Ca", "6c", 0, 0, 0.1962], ["V", "6c", 0, 0, 0.4038], ["O", "6c", 0, 0, 0.3145], ["O", "18h", 0.1642, 0.8358, 0.1005]], "relaxed_in": "r²SCAN", "starting_structure": "a calculated one from the Materials Project"}, "ground_state": {"method": "r²SCAN", "program": "dft", "energy_above_hull_meV_per_atom": 2, "magnetic_order": "none"}, "notes_on_the_results": {"notes": ["The bands have a gap of 3.87 eV, against a gap of 3.87 eV without spin–orbit coupling.", "Within 0.3 eV of their top, the valence bands have maxima at Γ (one valley), at the zone-boundary point k = (0, 0, 1.5) (one valley, shared by 2 bands, 0.12 eV lower) and at the zone-boundary point k = (0, 0.5, 1) (3 valleys, 0.30 eV lower). Here k is in the reciprocal axes of the conventional cell. Valleys with a barrier of under 15 meV between them count as one.", "The highest power factor is sought among the dopings of 10¹⁷ to 10²¹ per cm³ that give the coefficient the carriers' own sign, and leave the Fermi level within 0.5 eV of the gap. At 300, 600 and 900 K it is still rising at one of those limits."]}, "run_times": {"this_property": ["r²SCAN+SOC single point with band energies, 2 runs (13 atoms, 4×4×4 k-mesh): 14 s (bands at 32 k-points) and 24 s (bands at 121 k-points) on 16 vCPUs (AMD EPYC).", "BoltzTraP2, band interpolation and Boltzmann transport (13 atoms, 12 bands, 113 irreducible k-points): 7 s on 4 vCPUs (AMD EPYC).", "BoltzTraP2, band interpolation and search for valleys (13 atoms, 12 bands, 113 irreducible k-points): 2 s on 4 vCPUs (AMD EPYC).", "Together these used 11 vCPU-minutes."]}}